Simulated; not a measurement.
{"formula": "Ni3In4", "space_group": "C2/m", "property": "optical response and colour of a metal", "method": {"name": "r²SCAN", "program": "dft", "known_error": "In our tests on 21 metals, its reflectance near 633 nm missed the measured one by 4 percentage points in the median, but by 19 to 28 in copper, TiN and AuAl₂, and in an earlier test by 38 in VN."}, "notes": ["The spectrum is that of independent particles, without local fields or spin–orbit coupling. The free electrons' damping isn't calculated, but taken as 0.1 eV. The transitions between bands are smeared by 0.1 eV, and their lifetimes, which would smooth peaks and dips, are left out.", "A reflectance is a flat surface's at normal incidence, and the colour is that of its mirror reflection in daylight. They and ε are means over polarisations. The film is free-standing and has that mean ε, and the sunlight is AM1.5G. The sphere is far smaller than the wavelength, and a value for a range is a mean over photon energy. The dip is the lowest clear local minimum from 390 to 750 nm, and its place is only rough.", "The lowest plasmon is taken as the first energy at which ε₁ rises through zero with an ε₂ under 2, or under 5 if that zero is sharp. The strongest peak of energy loss can lie far higher. Over 8 eV ε₁ often grazes zero, so the plasmon can be many eV wide, and another zero could have counted. Its energy hasn't been tested against measurement."], "values": {"unscreened_plasma_energy_of_free_electrons_eV": 5.48, "least_unscreened_plasma_energy_over_polarisations_eV": 4.74, "polarisation_of_plasmon_and_onset": "in the direction in which the crystal conducts best", "lowest_plasmon_eV": 12.46, "interband_onset_eV": null, "reflectance_percent": {"450 nm": 50, "550 nm": 48, "633 nm": 57, "650 nm": 57}, "permittivity_at_633_nm": {"ε1": -4.7, "ε2": 15}, "dip_in_reflectance": {"wavelength_nm": 530, "reflectance_percent": 47}, "interband_ε2": {"0.5 eV": 87, "0.75 eV": 35, "1 eV": 25, "1.25 eV": 19, "1.5 eV": 17, "2 eV": 14, "3 eV": 17, "5 eV": 6.2}, "plasmonic_quality_−ε1/ε2_at_633_nm": 0.31, "colour_CIELAB": {"L*": 76, "a*": 6, "b*": 0, "C*": 6}, "sunlight_absorbed_by_an_opaque_piece_percent": 36, "daylight_through_a_10_nm_film_percent": 30, "width_of_hyperbolic_range_eV": 0.0, "absorption_of_a_small_sphere_in_water_um2_per_um3": {"400 to 700 nm": 16, "700 to 1350 nm": 5.7}, "mean_interband_ε2_from_800_to_2500_nm": 31}, "structure": {"cell": {"a": 12.259, "b": 4.154, "c": 5.186, "beta": 108.54}, "sites": [["Ni", "2a", 0, 0, 0], ["Ni", "4i", 0.2129, 0, 0.3364], ["In", "4i", 0.1678, 0, 0.8007], ["In", "4i", 0.4212, 0, 0.7005]], "relaxed_in": "r²SCAN", "starting_structure": "a calculated one from the Alexandria database"}, "ground_state": {"method": "r²SCAN", "program": "dft", "energy_above_hull_meV_per_atom": 89, "magnetic_order": "none"}, "notes_on_the_results": {"notes": ["The free electrons' plasma energy is 5.48 eV (6.4 along b, 5.2 at 20° from a and 4.7 at 39° from c). The plasmon is given for light polarised in the direction in which the crystal conducts best. With the transitions between bands, the lowest plasmon lies at 12.46 eV, where that polarisation's ε₁ rises through zero and ε₂, with the free electrons' part, is 0.76.", "Up to 8 eV, the mean ε₂ of the transitions between bands has a local peak of 17 at 3.0 eV. For light polarised in the direction in which the crystal conducts best, the ε₂ of the transitions between bands is already over 1 at 0.3 eV, the lowest energy that is looked at, so no onset is given. A clear window, in which it stays under 1 just above the plasmon, is looked for only where the plasmon lies under 5 eV.", "At 633 nm, depending on the polarisation, the reflectance runs from 54 to 59%, a contrast of 4 points by the unrounded values.", "The absorption of a small sphere of it in water has no strong, clear peak between 0.5 and 5 eV, but rises to 85 μm² per μm³ by 5 eV. The sphere's plasmon needs ε₁ near −3.5 and a small ε₂.", "From 2.24 eV to 3.03 eV, ε₁ is negative for one polarisation and positive for another. But to count as hyperbolic it has to be larger in size than ε₂ in both, and no such range is 0.05 eV wide. Within that stretch it comes nearest at 2.84 eV, where ε is −2.2 + 15i along b and 2.1 + 17i nearly perpendicular to the ab plane."]}, "run_times": {"this_property": ["r²SCAN single point with independent-particle optics (7 atoms, 576 k-points, 108 bands, k·p interpolation between the k-points): 1.9 min on 4 vCPUs (AMD EPYC)."]}}